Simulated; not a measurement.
{"formula": "Sr2Au2Bi", "space_group": "Cmmm", "property": "electron–phonon coupling and superconductivity", "method": {"name": "An attempt at harmonic phonons and their coupling to the electrons by linear response in r²SCAN, without spin–orbit coupling", "program": "dft", "known_error": "In our tests, several metals that have been made had an imaginary phonon in PBEsol, and of the 48 that didn't, three had one in r²SCAN."}, "notes": ["The second relaxation and the linear response have no dispersion forces."], "structure": {"cell": {"a": 4.697, "b": 15.349, "c": 3.868}, "sites": [["Sr", "4i", 0, 0.127, 0], ["Au", "4j", 0, 0.2985, 0.5], ["Bi", "2c", 0.5, 0, 0.5]], "relaxed_in": "r²SCAN+rVV10", "starting_structure": "a calculated one from the Open Quantum Materials Database"}, "values": {"electron_phonon_coupling_lambda": null, "superconducting_temperature_K": null}, "ground_state": {"method": "r²SCAN+rVV10", "program": "dft", "energy_above_hull_meV_per_atom": 11, "magnetic_order": "none"}, "notes_on_the_results": {"notes": ["No value is given. In r²SCAN it has an imaginary harmonic phonon, of 2.3i meV at q = (0.4, 0, 0.33) in the reciprocal axes of the cell that is given. The crystal may distort, or be held by its atoms' own motion, or the functional may be wrong. A mode this small can also come from too few k-points. In that phonon, Bi has 73% of the atoms' mean square displacement and Sr 19%. That displacement is 81% along c and 19% along a. Of the mean square motion between Bi and its nearest neighbours (Au), nearly all is across the bonds. The interpolated phonons have a larger imaginary one, of 4.1i meV, which may be a real instability or the interpolation's fault. For the linear response, the crystal was first relaxed again in r²SCAN, where its volume is 2.3% larger. Spin–orbit coupling is left out, which may matter with Au and Bi."]}, "run_times": {"this_property": ["r²SCAN single point, 2 runs (5 atoms): 5 s (80 k-points) and 9 s (640 k-points) on 4 vCPUs (AMD EPYC).", "r²SCAN relaxation (5 atoms, 270 k-points, 5 steps): 10 s on 4 vCPUs (AMD EPYC).", "r²SCAN relaxation (5 atoms, 640 k-points, 5 steps): 6 s on 16 vCPUs (AMD EPYC).", "r²SCAN DFPT electron–phonon coupling with its ground state, Boltzmann resistivity and Eliashberg equations, completed despite an imaginary phonon (5 atoms, 405 k-points, 15-point q-mesh, 7,680-point fine k- and q-mesh): 9.2 min on 60 vCPUs (Intel Xeon).", "Together these used 9.3 vCPU-hours."]}}